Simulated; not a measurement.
{"formula": "Ag2Au7Ga2", "space_group": "Immm", "property": "optical response and colour of a metal", "method": {"name": "r²SCAN", "program": "dft", "known_error": "In our tests on 21 metals, its reflectance near 633 nm missed the measured one by 4 percentage points in the median, but by 19 to 28 in copper, TiN and AuAl₂, and in an earlier test by 38 in VN."}, "notes": ["The spectrum is that of independent particles, without local fields or spin–orbit coupling. The free electrons' damping isn't calculated, but taken as 0.1 eV. The transitions between bands are smeared by 0.1 eV, and their lifetimes, which would smooth peaks and dips, are left out.", "A reflectance is a flat surface's at normal incidence, and the colour is that of its mirror reflection in daylight. They and ε are means over polarisations. The film is free-standing and has that mean ε, and the sunlight is AM1.5G. The sphere is far smaller than the wavelength, and a value for a range is a mean over photon energy.", "r²SCAN puts the filled d bands of Au too high, so any transitions from them begin too low, in a true metal by some tenths of an eV.", "The lowest plasmon is taken as the first energy at which ε₁ rises through zero with an ε₂ under 2, or under 5 if that zero is sharp."], "values": {"unscreened_plasma_energy_of_free_electrons_eV": 6.0, "least_unscreened_plasma_energy_over_polarisations_eV": 5.47, "polarisation_of_plasmon_and_onset": "along b", "lowest_plasmon_eV": null, "interband_onset_eV": null, "reflectance_percent": {"450 nm": 62, "550 nm": 75, "633 nm": 80, "650 nm": 80}, "permittivity_at_633_nm": {"ε1": -19, "ε2": 13}, "interband_ε2": {"0.5 eV": 138, "0.75 eV": 74, "1 eV": 50, "1.25 eV": 35, "1.5 eV": 23, "2 eV": 11, "3 eV": 6.9, "5 eV": 4.9}, "plasmonic_quality_−ε1/ε2_at_633_nm": 1.5, "colour_CIELAB": {"L*": 89, "a*": 0, "b*": 10, "C*": 10}, "sunlight_absorbed_by_an_opaque_piece_percent": 23, "daylight_through_a_10_nm_film_percent": 32, "width_of_hyperbolic_range_eV": 0.0, "absorption_of_a_small_sphere_in_water_um2_per_um3": {"400 to 700 nm": 22, "700 to 1350 nm": 2.4}, "mean_interband_ε2_from_800_to_2500_nm": 58}, "structure": {"cell": {"a": 3.566, "b": 8.768, "c": 12.442}, "sites": [["Ag", "4i", 0, 0, 0.1953], ["Au", "2b", 0, 0.5, 0.5], ["Au", "4j", 0.5, 0, 0.3838], ["Au", "8l", 0, 0.2519, 0.3422], ["Ga", "4g", 0, 0.2444, 0]], "relaxed_in": "r²SCAN", "starting_structure": "a calculated one from the Alexandria database"}, "ground_state": {"method": "r²SCAN", "program": "dft", "energy_above_hull_meV_per_atom": 21, "magnetic_order": "none"}, "notes_on_the_results": {"notes": ["The free electrons' plasma energy is 6.00 eV (5.8 along a, 6.7 along b and 5.5 along c). The plasmon is given for light polarised along b, where the crystal conducts best. That polarisation's ε₁ first rises through zero at 6.19 eV, but with an ε₂ of 4.4 that is too damped to count as a plasmon. With such a loss a zero counts only if its width is under a fifth of its energy, and this one's width is more than that energy. That polarisation has no plasmon up to 22 eV.", "For light polarised along b, the ε₂ of the transitions between bands is already over 1 at 0.3 eV, the lowest energy that is looked at, so no onset is given.", "At 633 nm, depending on the polarisation, it reflects 82% along a, 77% along b and 79% along c, a contrast of 5 points.", "The absorption of a small sphere of it in water has no strong, clear peak between 0.5 and 5 eV, but rises to 86 μm² per μm³ by 5 eV. The sphere's plasmon needs ε₁ near −3.5 and a small ε₂.", "From 6.42 eV to 6.73 eV, ε₁ is negative for one polarisation and positive for another, and that is the widest of several such stretches. But to count as hyperbolic it has to be larger in size than ε₂ in both, and no such range is 0.05 eV wide. Within that stretch it comes nearest at 6.60 eV, where ε is −0.25 + 3.8i along a, 0.10 + 4.4i along b and −0.11 + 4.1i along c."]}, "run_times": {"this_property": ["r²SCAN single point with independent-particle optics (11 atoms, 288 k-points, 72-point k-mesh for the optics, 158 bands, k·p interpolation between the k-points): 1.7 min on 4 vCPUs (AMD EPYC)."]}}